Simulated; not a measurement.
{"formula": "CeRu2B2", "space_group": "Fddd", "property": "Bader charges", "method": {"name": "r²SCAN, with Bader's analysis of the density", "program": "our DFT code", "known_error": "In our tests on over 100 crystals, our DFT code's and VASP's mean charges of an element differed by 0.01 e in the median, and by about 0.3 e at most, in perchlorates, where our DFT code's match a calculation with all the electrons."}, "notes": ["A Bader charge is not an oxidation state: in a salt it's usually smaller, and in an alloy it also counts how the atoms share the space.", "Our own script averages the atoms' charges, and gives any maximum of the density on a bond between two like atoms of a non-metal or metalloid to those atoms.", "Electrons between the atoms, as in an electride, count as an atom's unless the density has a maximum there.", "The remaining notes are on the crystal's structure and ground state.", "r²SCAN leaves the 4f electron of trivalent Ce at the Fermi level, which can make an insulator a metal. A partly filled 4f shell has several states in r²SCAN, and a calculation can end in one that is up to 0.1 eV per atom above the lowest.", "r²SCAN can give a metal moments that are too large, or that the real one lacks, and can choose the wrong order."], "structure": {"origin_choice": 2, "cell": {"a": 6.52, "b": 8.995, "c": 10.015}, "sites": [["Ce", "8a", 0.125, 0.125, 0.125], ["Ru", "16g", 0.125, 0.125, 0.4876], ["B", "16f", 0.125, 0.4432, 0.125]], "relaxed_in": "r²SCAN", "starting_structure": "a measured one from the Crystallography Open Database"}, "values": {"mean_charges_e": {"Ce": 1.58, "Ru": -0.45, "B": -0.35}, "mean_basin_volumes_Å3": {"Ce": 19.6, "Ru": 17.2, "B": 9.7}}, "ground_state": {"method": "r²SCAN", "program": "our DFT code", "energy_above_hull_meV_per_atom": 0, "magnetic_order": "antiferromagnetic"}, "notes_on_the_results": {"notes": ["The remaining notes are on the crystal's structure and ground state.", "The crystal's relaxation began in space group F222 with 10 atoms in the primitive cell, and ended within 0.03 Å of the higher symmetry of space group Fddd."]}, "run_times": {"this_property": ["Our DFT code, r²SCAN relaxation, with its SCF unconverged (40 atoms, 180 k-points, spin-polarised): 75 min on 16 vCPUs (AMD EPYC).", "Our DFT code, r²SCAN relaxation, with its SCF unconverged (40 atoms, 180 k-points, spin-polarised): 7.3 min on one H100 GPU.", "Our DFT code, r²SCAN relaxation, out of memory (40 atoms, 180 k-points, spin-polarised): 15 s on 32 vCPUs (AMD EPYC).", "Our DFT code, r²SCAN single point with Bader charges, with its SCF unconverged (20 atoms, 360 k-points, spin-polarised): 17 min on 16 vCPUs (AMD EPYC).", "Our DFT code, r²SCAN single point with Bader charges (20 atoms, 360 k-points, spin-polarised): 20 min on 32 vCPUs (AMD EPYC).", "Together these used 35 vCPU-hours and 7.3 min of an H100."]}}